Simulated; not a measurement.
{"formula": "AgCd3PS6", "space_group": "Cc", "property": "band gap", "method": {"name": "HSE06, without phonons or spin–orbit coupling, but for the values that name the coupling", "program": "dft", "known_error": "In our tests on 80 compounds of Cu or Ag, HSE06 missed the measured gap by 0.35 eV on average, and was usually too narrow."}, "structure": {"cell": {"a": 12.367, "b": 7.167, "c": 12.386, "beta": 110.93}, "sites": [["Ag", "4a", 0, 0.2061, 0], ["Cd", "4a", 0.1397, 0.4383, 0.3477], ["Cd", "4a", 0.2812, 0.0896, 0.8408], ["Cd", "4a", 0.3153, 0.3631, 0.1486], ["P", "4a", 0.0623, 0.2703, 0.5881], ["S", "4a", 0.0202, 0.0356, 0.6605], ["S", "4a", 0.1826, 0.2598, 0.9557], ["S", "4a", 0.2398, 0.2701, 0.6402], ["S", "4a", 0.3081, 0.2533, 0.3364], ["S", "4a", 0.4933, 0.0004, 0.1366], ["S", "4a", 0.4935, 0.2544, 0.9102]], "relaxed_in": "r²SCAN", "starting_structure": "a calculated one from the Materials Cloud three-dimensional crystals database, as copied in the data set Massive Atomic Diversity"}, "values": {"band_gap_eV": 2.59, "gap_type": "direct", "valence_top_at": "Γ", "conduction_bottom_at": "Γ", "least_direct_gap_eV": 2.59, "band_gap_with_spin_orbit_eV": 2.58}, "ground_state": {"method": "r²SCAN", "program": "dft", "energy_above_hull_meV_per_atom": 1, "band_gap_eV": 1.9, "magnetic_order": "none"}, "notes_on_the_results": {"notes": ["The gap with spin–orbit coupling is HSE06's, less the 0.01 eV that the coupling takes from the gap in r²SCAN on this structure."]}, "run_times": {"this_property": ["HSE06 single point with band energies (22 atoms, 24 k-points, bands at 2 k-points): 59 s on 32 vCPUs (AMD EPYC).", "r²SCAN+SOC single point with band energies (22 atoms, 24 k-points, with a search for the band edges over many further k-points): 2.0 min on 16 vCPUs (AMD EPYC).", "Together these used 64 vCPU-minutes.", "Of these, the runs added for a study of the band edges with spin–orbit coupling (methods run: r²SCAN+SOC) used 33 vCPU-minutes.", "A calculation may also rest on runs that weren't added for it."]}}